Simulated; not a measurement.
{"formula": "Zn3(HPO4)(SeO3)2·H2O", "space_group": "P-1", "property": "surface energy and band edges", "of": {"face": "(0 1 1)", "termination": "half a plane of O, with Zn (out of ZnHSe) at 0.97 Å, HSe (out of ZnHSe) at 1.42 Å, O at 1.86 Å, O at 1.94 Å, O at 2.14 Å, half a plane of O at 2.36 Å and H at 2.66 Å beneath it as cut"}, "method": {"name": "r²SCAN on a slab", "program": "dft"}, "notes": ["The cut isn't flat, but goes round some atoms.", "The cut breaks 8.3 Zn–O (2.03 to 2.15 Å) bonds per nm², besides 2.8 H···O (1.71 Å) hydrogen bonds, for the two new faces together.", "The slab is bare and stoichiometric. A learned potential (PET-OMat) chose its cut and starting positions, from which r²SCAN relaxed it, with its middle held.", "The remaining notes are on the crystal's structure and ground state.", "The gap in r²SCAN is typically 20 to 30% too narrow, by our tests."], "caution": "Some of these results are doubtful; see the notes after them.", "structure": {"cell": {"a": 7.856, "b": 8.049, "c": 8.827, "alpha": 66.28, "beta": 68.69, "gamma": 69.78}, "sites": [["Zn", "1a", 0, 0, 0], ["Zn", "1h", 0.5, 0.5, 0.5], ["Zn", "2i", 0.0296, 0.6649, 0.805], ["Zn", "2i", 0.1719, 0.3056, 0.5836], ["H", "2i", 0.1267, 0.9652, 0.3011], ["H", "2i", 0.1857, 0.0534, 0.4008], ["H", "2i", 0.414, 0.8911, 1.0254], ["P", "2i", 0.3165, 0.2451, 0.8868], ["Se", "2i", 0.214, 0.5683, 0.2175], ["Se", "2i", 0.3406, 0.8431, 0.6905], ["O", "2i", 0.0454, 0.44, 0.3299], ["O", "2i", 0.0604, 0.7769, 0.2354], ["O", "2i", 0.1442, 0.0793, 0.2995], ["O", "2i", 0.1452, 0.8217, 0.865], ["O", "2i", 0.1587, 0.3943, 0.9537], ["O", "2i", 0.264, 0.0571, 0.9588], ["O", "2i", 0.2729, 0.0568, 0.5511], ["O", "2i", 0.2959, 0.7026, 0.6145], ["O", "2i", 0.3098, 0.4908, 0.3855], ["O", "2i", 0.3632, 0.3063, 0.6898], ["O", "2i", 0.4927, 0.2319, 0.9386]], "relaxed_in": "r²SCAN", "starting_structure": "a measured one from the Crystallography Open Database", "slab": {"atoms": 120, "thickness_A": 19.1, "surface_cell": {"a": 7.86, "b": 9.25, "gamma": 92.6}}}, "values": {"surface_energy_J_per_m2": null, "ionisation_energy_eV": null, "electron_affinity_eV": null}, "ground_state": {"method": "r²SCAN", "program": "dft", "energy_above_hull_meV_per_atom": 0, "magnetic_order": "none"}, "notes_on_the_results": {"notes": ["More than 3.5 Å below the face, neighbouring atoms move 0.5 Å against each other as the slab relaxes, so it may no longer be a piece of this crystal. So its figures are unreliable, and none is given as a value."], "on_the_method": {"known_error": "None applies, since it gives no value."}}, "run_times": {"this_property": ["The learned potential PET-OMat, first guess at the structure, which DFT may not use (40 atoms): 20 s on 4 vCPUs (AMD EPYC).", "The learned potential PET-OMat, screening and relaxations of candidate slabs, 5 runs: from 11 s (at most 128 atoms) to 26 min (at most 128 atoms, 13 faces) on 16 vCPUs, summing to 49 min.", "r²SCAN relaxation in a fixed cell, 8 runs (cell with vacuum): from 25 s (80 atoms, 6 k-points, 7 steps) to 7.0 min (200 atoms, 4 k-points, 9 steps) on 16 vCPUs, summing to 30 min.", "r²SCAN single point, 14 runs: from 8 s (40 atoms, 36 k-points) to 4.7 min (200 atoms, 6 k-points, cell with vacuum) on 16 vCPUs, summing to 18 min.", "r²SCAN single point with band energies, 5 runs: from 9 s (40 atoms, 3×3×3 k-mesh, bands at 1 k-point) to 11 min (240 atoms, 6 k-points, bands at 14 k-points, cell with vacuum) on 16 vCPUs, summing to 24 min.", "r²SCAN single point with band energies (40 atoms, 12 k-points, bands at 1 k-point): 9 s on 4 vCPUs (AMD EPYC).", "HSE06 single point with band energies (40 atoms, 12 k-points, bands at 3 k-points): 49 s on 16 vCPUs (Intel Xeon).", "HSE06 single point, 3 runs (4 k-points, cell with vacuum): from 2.8 min (80 atoms) to 21 min (160 atoms) on 16 vCPUs, summing to 27 min.", "Together these used 40 vCPU-hours.", "These runs were for 4 cuts of its faces together."]}}